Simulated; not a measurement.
{"material": "amorphous Ca₅₀Si₅₀ oxide", "family": "silicate glasses and oxynitrides", "design": {"base": "Si", "second": "Ca", "second_percent": 50, "third": null, "third_percent": 0, "fourth": null, "fourth_percent": 0, "nitrogen": 0}, "nominal_atomic_percent": {"Ca": 20.0, "O": 60.0, "Si": 20.0}, "method": "One cell of this glass, which learned potentials quenched from the melt and DFT then relaxed. One cell's values scatter about the glass's. Springs kept the hot anions from pairing. So fast a quench leaves more disorder than a real glass has, and the composition may really crystallise or unmix. VASP then calculated the cells in r²SCAN+rVV10 at one k-point, without spin. A cell counts as relaxed if no force is over 0.15 eV/Å. A learned potential proposes how the ions follow a strain or a field, and directions in which it slides are pinned. That can leave one cell's modulus a fifth too high. The moduli are Voigt's averages, an upper bound. Neighbours are counted within 1.32 times the cation's usual distance to its three nearest anions, and their means are over the cations. The mean bond length averages each kind of bond's median. The formation energy is from the elements' crystals and molecules, whose runs had their own cutoff and k-meshes, with no correction. The electrons' responses are plain r²SCAN's. The spectrum is of independent electrons on a finer mesh, with the empty bands raised by HSE06's shift. Tauc's line is fitted where α is 30,000 to 200,000 per cm, and no gap is given where it ends well below the cells' lowest transitions. The index is at 633 nm, from ε∞ in a finite field, with that spectrum's dispersion.", "check_against_measurements": {"summary": "Against measurements on dense films and bulk glasses of oxides and oxynitrides, this method's mean error, and its root-mean-square error in a change, were: density 1% low and 5% (45 cases); Young's modulus 18% low and 21% (29 cases); index 1% high and 3% (34 cases); dielectric constant κ 3% low and 37% (76 cases); Tauc gap 13% low and 23% (31 cases, and 1 with no value). Over amorphous materials of all sorts, they were 1% high and 2% for 50 bond lengths, and 1% high and 13% for 53 coordination numbers. No formation energy or thermal conductivity was compared.", "properties": {"density": {"bar": "met", "least_change_taken_as_resolved": "12%"}, "Young's modulus": {"bar": "missed, with an error in a change of 21% (23% among films), against a bar of 11% and 64% for predicting no change", "least_change_taken_as_resolved": "26%"}, "refractive index": {"bar": "missed, with an error in a change of 4.1% among films, against a bar of 3.5% and 19% for predicting no change", "least_change_taken_as_resolved": "7%"}, "dielectric constant κ": {"bar": "missed, with an error in a change of 37% (45% among films), against a bar of 15% and 90% for predicting no change", "least_change_taken_as_resolved": "57%"}, "Tauc gap": {"bar": "missed, with an error in a change of 23%, against a bar of 9% and 39% for predicting no change", "least_change_taken_as_resolved": "26%"}, "mean bond length": {"bar": "missed, with an error in a change of 2.7% among films, against a bar of 2% and 22% for predicting no change", "least_change_taken_as_resolved": "4%"}, "mean coordination number": {"bar": "missed, with an error in a change of 13% (15% among films), against a bar of 10% and 69% for predicting no change", "least_change_taken_as_resolved": "17%"}}}, "atoms_in_the_cell": {"Ca": 20, "O": 60, "Si": 20}, "density_g_per_cm3": 2.789, "youngs_modulus_gpa": 63.256, "mean_coordination": 4.925, "mean_bond_length_angstrom": 2.06, "formation_energy_ev_per_atom": -3.223, "bulk_modulus_gpa": 58.586, "shear_modulus_gpa": 23.96, "failures": [], "structure_from_the_learned_potential": {"cubic_cell_side_angstrom": 11.168, "positions_angstrom": {"Ca": [[9.565, 3.812, 6.0], [9.851, 6.716, 3.518], [4.766, 0.719, 9.158], [8.043, 10.999, 10.65], [5.408, 5.424, 9.086], [10.817, 2.512, 10.727], [1.079, 10.703, 9.645], [6.99, 1.428, 3.884], [7.136, 2.199, 7.637], [2.727, 7.701, 7.803], [9.638, 9.793, 5.523], [3.451, 7.278, 0.933], [11.091, 6.629, 10.442], [7.433, 6.294, 0.724], [3.983, 9.487, 4.371], [1.13, 1.769, 6.429], [5.197, 10.859, 1.352], [1.189, 3.498, 3.207], [4.759, 4.31, 1.941], [6.745, 7.14, 6.109]], "O": [[5.175, 3.014, 8.385], [3.163, 4.477, 8.866], [5.901, 10.086, 10.517], [9.036, 0.585, 4.594], [10.873, 3.606, 1.498], [2.969, 5.998, 5.106], [6.229, 4.277, 11.164], [1.459, 1.23, 0.036], [8.084, 5.44, 4.815], [10.878, 2.539, 4.702], [0.926, 6.437, 8.195], [8.411, 10.664, 8.254], [7.315, 5.982, 7.957], [4.471, 6.366, 7.186], [4.757, 0.653, 3.554], [7.324, 3.089, 5.606], [11.081, 11.008, 7.496], [8.603, 3.032, 0.425], [8.881, 6.155, 10.168], [3.048, 2.306, 2.15], [5.117, 7.429, 10.271], [9.201, 9.63, 0.937], [2.199, 6.111, 10.715], [6.086, 0.19, 7.307], [8.749, 5.149, 2.094], [7.935, 3.85, 9.223], [10.111, 0.613, 9.8], [0.07, 8.908, 10.487], [8.964, 2.523, 2.923], [0.652, 3.92, 6.898], [7.146, 8.289, 1.953], [0.644, 4.291, 9.588], [2.466, 1.874, 4.606], [5.546, 5.174, 5.198], [7.345, 10.901, 2.174], [9.838, 5.097, 7.953], [10.992, 7.92, 5.436], [9.082, 9.009, 3.497], [2.832, 5.578, 2.504], [0.616, 5.53, 3.921], [4.115, 1.208, 0.077], [0.625, 9.753, 1.671], [2.808, 1.839, 8.097], [5.668, 7.999, 4.265], [3.624, 3.858, 6.426], [6.225, 8.882, 8.288], [0.646, 10.108, 4.368], [5.442, 6.437, 1.951], [4.524, 8.887, 2.166], [10.566, 7.393, 1.367], [3.694, 9.437, 9.184], [6.876, 1.697, 10.17], [1.926, 7.876, 3.687], [2.479, 11.04, 2.838], [2.699, 3.557, 0.066], [11.073, 0.862, 2.76], [6.358, 3.63, 3.286], [9.42, 1.919, 7.524], [2.384, 8.971, 5.982], [7.556, 9.301, 6.159]], "Si": [[5.703, 7.855, 2.676], [1.16, 8.629, 4.988], [7.286, 3.186, 10.601], [2.795, 1.965, 0.503], [2.055, 6.212, 3.764], [5.202, 8.915, 9.613], [2.187, 4.641, 10.143], [6.878, 4.344, 4.647], [9.985, 1.565, 3.798], [7.028, 10.066, 7.446], [0.33, 4.981, 8.006], [8.205, 9.535, 2.295], [3.261, 1.225, 3.419], [9.294, 3.7, 1.797], [8.485, 5.378, 8.838], [3.656, 3.188, 7.907], [10.689, 8.889, 0.842], [0.871, 10.74, 2.892], [4.139, 5.337, 5.984], [9.783, 0.513, 8.197]]}}, "structure_relaxed_by_dft": {"cubic_cell_side_angstrom": 11.142, "positions_angstrom": {"Ca": [[9.556, 3.811, 5.968], [9.811, 6.704, 3.513], [4.756, 0.715, 9.134], [8.036, 10.979, 10.634], [5.393, 5.412, 9.07], [10.783, 2.502, 10.701], [1.102, 10.675, 9.604], [6.97, 1.428, 3.885], [7.128, 2.185, 7.606], [2.725, 7.692, 7.805], [9.621, 9.771, 5.528], [3.428, 7.261, 0.952], [11.057, 6.607, 10.416], [7.401, 6.29, 0.712], [3.994, 9.484, 4.379], [1.119, 1.742, 6.408], [5.197, 10.843, 1.352], [1.195, 3.5, 3.188], [4.743, 4.297, 1.933], [6.729, 7.122, 6.098]], "O": [[5.169, 3.003, 8.365], [3.156, 4.464, 8.842], [5.899, 10.058, 10.504], [9.008, 0.583, 4.592], [10.844, 3.607, 1.49], [2.941, 5.995, 5.106], [6.205, 4.267, 11.131], [1.452, 1.228, 0.039], [8.063, 5.445, 4.797], [10.864, 2.531, 4.685], [0.933, 6.422, 8.171], [8.385, 10.642, 8.235], [7.286, 5.963, 7.939], [4.465, 6.356, 7.172], [4.762, 0.648, 3.559], [7.311, 3.094, 5.591], [11.056, 10.97, 7.466], [8.573, 3.016, 0.429], [8.857, 6.13, 10.148], [3.052, 2.303, 2.148], [5.107, 7.402, 10.263], [9.192, 9.611, 0.932], [2.197, 6.108, 10.692], [6.064, 0.187, 7.276], [8.708, 5.151, 2.085], [7.925, 3.828, 9.194], [10.093, 0.606, 9.776], [0.081, 8.883, 10.45], [8.936, 2.53, 2.928], [0.661, 3.898, 6.88], [7.134, 8.274, 1.952], [0.638, 4.284, 9.57], [2.468, 1.876, 4.608], [5.522, 5.173, 5.159], [7.34, 10.889, 2.167], [9.815, 5.09, 7.918], [10.967, 7.904, 5.441], [9.077, 8.994, 3.494], [2.806, 5.544, 2.509], [0.584, 5.511, 3.924], [4.115, 1.206, 0.076], [0.639, 9.719, 1.667], [2.794, 1.827, 8.081], [5.661, 7.988, 4.265], [3.625, 3.846, 6.402], [6.198, 8.857, 8.269], [0.647, 10.097, 4.368], [5.42, 6.424, 1.952], [4.514, 8.878, 2.167], [10.543, 7.367, 1.359], [3.68, 9.419, 9.18], [6.851, 1.679, 10.137], [1.907, 7.859, 3.674], [2.482, 11.019, 2.834], [2.696, 3.557, 0.077], [11.037, 0.856, 2.736], [6.347, 3.614, 3.265], [9.408, 1.919, 7.497], [2.393, 8.956, 5.973], [7.547, 9.264, 6.146]], "Si": [[5.691, 7.842, 2.675], [1.16, 8.614, 4.985], [7.263, 3.17, 10.57], [2.791, 1.963, 0.503], [2.026, 6.195, 3.764], [5.19, 8.89, 9.605], [2.184, 4.635, 10.12], [6.859, 4.343, 4.624], [9.961, 1.559, 3.787], [7.01, 10.037, 7.428], [0.332, 4.967, 7.981], [8.198, 9.518, 2.29], [3.265, 1.227, 3.421], [9.26, 3.701, 1.793], [8.465, 5.359, 8.808], [3.648, 3.175, 7.883], [10.676, 8.866, 0.832], [0.873, 10.716, 2.883], [4.123, 5.332, 5.966], [9.761, 0.508, 8.173]]}}, "run_times": ["melt and quench on the learned potential PET-MAD-S 1.6, 6 runs (100 atoms): 4,284 to 7,601 s each on 4 vCPUs (AMD EPYC, Intel Xeon).", "r²SCAN+rVV10 relaxation in VASP, 6 runs (100 atoms): 386 to 1,084 s each on 16 vCPUs (AMD EPYC, Intel Xeon).", "r²SCAN response to a field in VASP, 4 runs (100 atoms): 940 to 2,297 s each on 16 vCPUs (AMD EPYC, Intel Xeon).", "r²SCAN+rVV10 force constants in VASP, 4 runs (100 atoms): 499 to 1,068 s each on 16 vCPUs (AMD EPYC, Intel Xeon).", "r²SCAN+rVV10 elastic constants in VASP, 6 runs (100 atoms): 780 to 1,297 s each on 16 vCPUs (AMD EPYC, Intel Xeon).", "HSE06 levels in VASP, 4 runs (100 atoms): 160 to 328 s each on 16 vCPUs (AMD EPYC, Intel Xeon).", "r²SCAN optical spectrum in VASP, 4 runs (100 atoms): 559 to 832 s each on 16 vCPUs (AMD EPYC, Intel Xeon)."]}